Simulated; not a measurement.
{"formula": "C10H6O4", "space_group": "Fdd2", "property": "relaxed structure and formation energy", "method": {"name": "r²SCAN+rVV10", "program": "dft", "known_error": "On molecular and organic crystals with hydrogen in our tests, none with a Hubbard U, it put 14 formation energies 0.1 eV per atom below their measured enthalpies, and made volumes 5% too small, on average. Its competing phases and elements may have used any of our builds. Put on one zero, their energies agreed within 0.13 meV per atom in nine of ten, but about one magnetic run in fifty ended in another state."}, "notes": ["The hull is built from a list of measured and predicted phases of these elements, in the same method. Most of those were relaxed by a learned potential and then loosely by DFT, which in a few left the potential's cell as it was.", "The formation energy leaves out zero-point energy, which matters with so much hydrogen.", "The cohesive energy is relative to free atoms, and not to free molecules.", "An organic compound can lie far above the hull and still keep, since its bonds change only over high barriers.", "The groups are judged by their atoms' distances, and leave out bonds to metals.", "A label such as C1 counts that element's sites, in the structure's order.", "The formation energy is relative to graphite, H₂ molecules and O₂ molecules.", "Our list of phases has no other structure of this formula, so none was compared.", "In a crystal of molecules, the gap in r²SCAN+rVV10 was typically 35 to 45% narrower than by G₀W₀ in our tests."], "values": {"formation_energy_eV_per_atom": -0.233, "energy_above_hull_meV_per_atom": 351, "cohesive_energy_eV_per_atom": 5.36, "band_gap_eV": 2.18, "gap_is_direct": false, "least_direct_gap_eV": 2.32, "density_g_per_cm3": 1.63, "volume_Å3_per_atom": 9.69, "magnetic_order": "none", "covalent_groups_of_non_metals_per_formula_unit": {"C10H6O4": 1}, "dimensions_of_bonding": 0, "is_polar": true, "nearest_neighbours_Å": {"C–H": 1.08, "C–O": 1.23}, "neighbours": {"C1 and C3": "1 O at 1.23 to 1.37 Å and 2 C at 1.38 to 1.53 Å", "C2 and C5": "1 H at 1.08 Å and 2 C at 1.37 to 1.41 Å (C–C–C 106 to 107°)", "C4": "1 H at 1.08 Å, 1 O at 1.34 Å and 1 C at 1.37 Å (O–C–C 111°)", "H1, H2 and H3": "1 C at 1.08 Å", "O1": "1 C at 1.23 Å", "O2": "2 C at 1.34 and 1.37 Å (107° apart)"}, "lowest_mixture_of_other_formulas": [{"formula": "C", "share_of_atoms": 0.475}, {"formula": "H2O", "space_group": "R-3", "share_of_atoms": 0.45, "formation_energy_eV_per_atom": -1.067, "structure_is_from": "the Materials Project"}, {"formula": "CO2", "space_group": "Pa-3", "share_of_atoms": 0.075, "formation_energy_eV_per_atom": -1.384, "structure_is_from": "the Materials Project"}], "energy_above_that_mixture_meV_per_atom": 351}, "measured": ["Measured at an unlisted temperature: a = 14.903 Å, b = 30.511 Å and c = 3.777 Å (Acta Crystallographica E, 2008; COD 2217305). The relaxed volume is 9.8% smaller. In the measured cell, the relaxed fractional coordinates put every atom but H within 0.10 Å of its measured place, and every H within 0.29 Å. A measured place of H is often rough, above all where it was found with X-rays, which hardly see H and put it too near the atom that it is bonded to.", "Measured: volume 10.73 Å³/atom (293 K, diffraction)."], "structure": {"cell": {"a": 14.665, "b": 29.849, "c": 3.541}, "sites": [["C", "16b", 0.0014, 0.0256, 0], ["C", "16b", 0.0357, 0.1782, 0.5906], ["C", "16b", 0.0799, 0.4521, 0.6219], ["C", "16b", 0.0873, 0.1426, 0.4733], ["C", "16b", 0.0891, 0.2167, 0.5269], ["H", "16b", 0.0324, 0.3234, 0.205], ["H", "16b", 0.0757, 0.1069, 0.473], ["H", "16b", 0.0723, 0.2511, 0.5884], ["O", "16b", 0.0692, 0.0451, 0.8772], ["O", "16b", 0.0814, 0.4063, 0.5911]], "relaxed_in": "r²SCAN+rVV10", "before_relaxation": {"source": "a measured one from the Crystallography Open Database", "space_group": "Fdd2", "cell": {"a": 14.903, "b": 30.511, "c": 3.777}, "sites": [["C", "16b", 0.0017, 0.0252, 0], ["C", "16b", 0.0412, 0.1786, 0.5878], ["C", "16b", 0.0785, 0.4527, 0.6231], ["C", "16b", 0.0912, 0.1445, 0.4869], ["C", "16b", 0.0922, 0.2165, 0.5154], ["H", "16b", 0.016, 0.3225, 0.1862], ["H", "16b", 0.0735, 0.1154, 0.5063], ["H", "16b", 0.0751, 0.2453, 0.5568], ["O", "16b", 0.0678, 0.0438, 0.8826], ["O", "16b", 0.0782, 0.4078, 0.6015]]}}, "notes_on_the_results": {"notes": ["DFT reaches this structure both by itself and after a learned potential has taken the relaxation's first steps. No distortion of lower symmetry was looked for, except any that an order of spins or orbitals brings, so the crystal may be unstable against one.", "Its volume ends 10% smaller and its cell's c ends 6% shorter than in the measured structure from which it began. The calculation leaves out thermal and zero-point expansion.", "The strongest bonds, judged by their lengths, form separate C₁₀H₆O₄ groups, and the shortest contact between those is H–O at 2.34 Å. Between atoms other than H it is C–O at 3.18 Å.", "No moments survive from a start with parallel spins.", "The band gap is indirect, from Γ to a point near k = (0, 0, 0.49). The least direct gap lies at a point near k = (0, 0, 0.52). Here k is in the reciprocal axes of the conventional cell."]}, "run_times": {"relaxation_and_ground_state": ["The learned potential PET-MAD, first guess at the structure, which DFT may not use (40 atoms): 17 s on 4 vCPUs (Intel Xeon).", "r²SCAN+rVV10 single point, 2 runs (40 atoms, 36 k-points, spin-polarised): 12 to 13 s each on 16 vCPUs (AMD EPYC).", "r²SCAN+rVV10 relaxation, 5 runs (40 atoms): from 11 s (40 k-points, 2 steps) to 30 s (192 k-points, 2 steps) on 16 vCPUs (AMD EPYC), summing to 99 s.", "r²SCAN+rVV10 single point with band energies, 3 runs (40 atoms, 40 k-points): from 10 s (bands at 17 k-points) to 20 s (bands at 73 k-points) on 16 vCPUs, summing to 42 s.", "Together these used 45 vCPU-minutes."]}}